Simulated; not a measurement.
{"formula": "Bi12SiO20", "space_group": "I23", "property": "point defect", "of": {"defect": "Sn on Bi's site"}, "method": {"name": "r²SCAN supercell at one k-point, searched from several starting structures in PBEsol, relaxed in VASP, given its energies by single points in our DFT code, corrected for its size, and set against HSE06's band edges", "program": "VASP 6.6.1 for the supercells' structures, with our DFT code for their energies, our DFT code for the band edges and the permittivity, and pydefect 0.10.1 for the correction", "known_error": "Twenty donors' levels were 0.15 eV from measured ones on average, but the seven deeper than 0.1 eV were 0.4 off and the worst 1.4; formation energies were 0.5 eV off for Schottky and Frenkel pairs, nearly all in halides, and a like calculation of neutral oxygen vacancies was 0.8 eV off. All those tests but the oxygen vacancies' had VASP's energies for the supercells, and not our DFT code's. The cells weren't relaxed again in our DFT code, which would usually change the energies only slightly. A capture's relaxation and emission peak are more sensitive to that."}, "notes": ["Charges from +1 to −1 were calculated, in a supercell of 66 atoms whose images lie 10.1 Å apart. There, at one mean-value k-point, away from Γ, VASP relaxed seven defect structures with PBEsol, and then, with r²SCAN, the best at each charge that the defect held. A relaxation stops, often at its first step in the second functional, once it is predicted to gain under 4 meV more in the first or 8 meV in the second, and that gain is counted. One that runs out of steps may have up to 50 meV left. The size correction (after Kumagai and Oba) uses a static permittivity of 42.", "Only the nearest neighbours are listed, so longer bonds may be left out. In such a compound of Bi, HSE06's gap may be too wide as well as too narrow, and the levels' depths err with it. The edges' error also passes into the formation energies of charged states, and of those with a shallow or localised carrier.", "The remaining notes are on the crystal's structure and ground state.", "With spin–orbit coupling a gap in r²SCAN is usually too narrow, so it needn't be nearer the real one than the gap without."], "caution": "Some of these results are doubtful; see the notes after them.", "structure": {"cell": {"a": 10.147}, "sites": [["Bi", "24f", 0.0162, 0.1759, 0.3178], ["Si", "2a", 0, 0, 0], ["O", "8c", 0.1972, 0.1972, 0.1972], ["O", "8c", 0.4061, 0.4061, 0.4061], ["O", "24f", 0.0136, 0.3667, 0.7503]], "relaxed_in": "r²SCAN", "starting_structure": "a measured one from the Crystallography Open Database"}, "values": {"host_band_gap_eV": 3.61, "stable_charges": [1, -1], "transition_levels": [{"charges": "+1/-1", "above_valence_band_eV": 1.99, "below_conduction_band_eV": 1.62}], "formation_energy_with_fermi_level_at_valence_band_top_eV": {"+1": -0.41, "0": 1.82, "-1": 3.57}, "formation_energy_with_fermi_level_in_mid_gap_eV": 1.39, "growth_for_these_energies": {"favours_the_defect": "most", "chemical_potentials_from_elements_at_0_K_eV": {"Sn": -1.4, "Bi": 0.0}, "in_equilibrium_with": ["elemental Bi", "solid Bi₄Si₃O₁₂ from the Materials Project", "solid Bi₂Sn₂O₇ from OQMD"]}, "capture_of_a_carrier": {"charge_before": 0, "captures": "electron", "zero_phonon_line_eV": 1.86, "relaxation_energy_eV": 1.17, "mean_phonon_energy_meV": 43, "huang_rhys_factor": 27.3, "classical_barrier_to_nonradiative_capture_eV": 0.1, "emission_peak_if_radiative_eV": 0.7, "emission_width_at_300_K_eV": 0.64}}, "ground_state": {"method": "r²SCAN", "program": "our DFT code", "energy_above_hull_meV_per_atom": 0, "magnetic_order": "none"}, "notes_on_the_results": {"notes": ["Aligned by the mean electrostatic potential, HSE06's valence-band top lies 0.53 eV below r²SCAN's, and its conduction-band bottom 0.20 eV above r²SCAN's, whose gap is 2.88 eV with the supercell's settings. These values leave out spin–orbit coupling, which narrows the ground state's gap by 0.35 eV. Unless it is said below, a deep level stays put while those edges move, so its depth changes by that edge's shift.", "The formation energies and levels are from single points in our DFT code with r²SCAN, at the same k-point, on the structures that VASP relaxed: the perfect cell's and the defect's at charges of +1, 0 and −1. The elements' energies are our DFT code's too, as the chemical potentials are. The structures, the spins, the orbitals that decide which states count and the relaxation that follows a capture are VASP's. So are r²SCAN's own gap and band edges above.", "The level (+1/−1) takes more than one electron at once (negative U), and there the charge 0 lies 0.24 eV higher.", "At a charge of −1, it has 3 O at 2.08 to 2.19 Å, where Bi had 3 O at 2.08 to 2.22 Å. At a charge of +1, it has 5 O at 1.97 to 2.16 Å, where Bi had 3 O at 2.08 to 2.22 Å, and 2 O atoms have moved 0.7 to 0.9 Å towards the defect's site.", "At a charge of 0 the defect can capture an electron from the conduction-band bottom, which frees 1.86 eV. The atoms then move, by 5.8 amu^½ Å in mass-weighted distance, and give 1.17 eV to phonons, so the emission peaks at 0.70 eV. Of that relaxation, 0.29 eV is the correction for the cell's size, mostly for the ions' polarisation beyond it. The motion and its forces are only those within the cell. By the forces that set off that motion, the phonons' mean energy is 43 meV, and so the Huang–Rhys factor is 27. That makes the band 0.53 eV wide at half its height in the cold, and 0.64 eV at 300 K. The two states' parabolas cross 0.10 eV up, which is the classical barrier to capture without light. Any error in HSE06's gap passes into these energies. This capture is at the level (0/−1), 1.75 eV above the valence-band top and 1.86 eV below the conduction-band bottom. That isn't among the levels above, since the state at a charge of 0 misses being stable by 0.24 eV where it comes nearest. In that state, with one unpaired electron and 42% of the atoms' spin on one Sn, it has 4 O at 2.00 to 2.37 Å, where Bi had 3 O at 2.08 to 2.22 Å. Stiff modes rule the phonons' mean energy, so the Huang–Rhys factor is a lower bound. In our tests in GaN, this method's emission peaks were 0.15 to 0.9 eV too low.", "O₂ is taken as no richer than at 1000 K and 1 bar, and all else is at 0 K. With the Fermi level less than 0.41 eV above the valence-band top, or less than 0.04 eV below the conduction-band bottom, its energy is below zero, so it would form until it had pushed the Fermi level back.", "The remaining notes are on the crystal's structure and ground state.", "The ground state's band edges weren't searched for again with spin–orbit coupling, so its gap with that may be too wide.", "Without spin–orbit coupling, a wide gap in r²SCAN of an oxide of Bi is typically within about 10% of the measured edge of absorption."]}, "run_times": {"this_property": ["Our DFT code, r²SCAN single point (33 atoms, 5×5×5 k-mesh): 23 s on 16 vCPUs (AMD EPYC).", "Our DFT code, r²SCAN single point, 4 runs (66 atoms, 1 k-point): from 23 s to 56 s (spin-polarised) on 4 vCPUs (Intel Xeon), summing to 2.3 min.", "Our DFT code, HSE06 single point with band energies (33 atoms, 3×3×3 k-mesh, bands at 2 k-points): 2.2 min on 16 vCPUs (AMD EPYC).", "Our DFT code, r²SCAN single point with band energies (33 atoms, 32 k-points, bands at 4 k-points): 27 s on 4 vCPUs (AMD EPYC).", "Our DFT code, r²SCAN DFPT Γ-point phonons, permittivity and Born charges with their ground state (33 atoms, 3×3×3 k-mesh, further k-points of its own for the field's response): 2.7 min on 16 vCPUs (AMD EPYC).", "pydefect, finite-size charge corrections, 8 runs: 2 to 3 s each on 4 vCPUs, summing to 20 s.", "Its runs, timed or not, include those on the perfect crystal, and any on an element, but not those behind its hull of competing phases."]}}